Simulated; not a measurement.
{"formula": "PbMnO3", "space_group": "Pm-3m", "property": "optical response and colour of a metal", "method": {"name": "r²SCAN+U (U = 1.7 eV on Mn)", "program": "dft", "known_error": "In our tests on 21 metals, its reflectance near 633 nm missed the measured one by 4 percentage points in the median, but by 19 to 28 in copper, TiN and AuAl₂, and in an earlier test by 38 in VN."}, "notes": ["The spectrum is that of independent particles, without local fields or spin–orbit coupling. The free electrons' damping isn't calculated, but taken as 0.1 eV. The transitions between bands are smeared by 0.1 eV, and their lifetimes, which would smooth peaks and dips, are left out.", "A reflectance is a flat surface's at normal incidence, and the colour is that of its mirror reflection in daylight. They and ε are means over polarisations. The film is free-standing and has that mean ε, and the sunlight is AM1.5G. The sphere is far smaller than the wavelength, and a value for a range is a mean over photon energy. The dip is the lowest clear local minimum from 390 to 750 nm, and its place is only rough.", "These are the figures of the magnetic order that is given, and can change much with that order. The plasma energy and colour can be far off if the moments are false.", "The lowest plasmon is taken as the first energy at which ε₁ rises through zero with an ε₂ under 2, or under 5 if that zero is sharp. The strongest peak of energy loss can lie far higher. Over 8 eV ε₁ often grazes zero, so the plasmon can be many eV wide, and another zero could have counted. Its energy hasn't been tested against measurement.", "The remaining notes are on the crystal's structure and ground state.", "r²SCAN+U can choose the wrong magnetic order, or give one to a crystal that really has none."], "caution": "The crystal's structure or ground state is in some doubt; see the notes after the results.", "values": {"unscreened_plasma_energy_of_free_electrons_eV": 3.29, "lowest_plasmon_eV": 11.11, "interband_onset_eV": null, "reflectance_percent": {"450 nm": 16, "550 nm": 16, "633 nm": 14, "650 nm": 13}, "permittivity_at_633_nm": {"ε1": 3.0, "ε2": 2.6}, "dip_in_reflectance": {"wavelength_nm": 680, "reflectance_percent": 12}, "interband_ε2": {"0.5 eV": 20, "0.75 eV": 9.9, "1 eV": 6.6, "1.25 eV": 9.8, "1.5 eV": 3.7, "2 eV": 2.6, "3 eV": 1.5, "5 eV": 6.0}, "colour_CIELAB": {"L*": 47, "a*": -1, "b*": -1, "C*": 2}, "sunlight_absorbed_by_an_opaque_piece_percent": 65, "daylight_through_a_10_nm_film_percent": 74, "absorption_of_a_small_sphere_in_water_um2_per_um3": {"400 to 700 nm": 8.9, "700 to 1350 nm": 21}, "mean_interband_ε2_from_800_to_2500_nm": 9.3}, "structure": {"cell": {"a": 3.852}, "sites": [["Pb", "1a", 0, 0, 0], ["Mn", "1b", 0.5, 0.5, 0.5], ["O", "3c", 0, 0.5, 0.5]], "relaxed_in": "r²SCAN+U (U = 1.7 eV on Mn)", "starting_structure": "a calculated one from the Open Quantum Materials Database"}, "ground_state": {"method": "r²SCAN+U", "program": "dft", "energy_above_hull_meV_per_atom": 146, "magnetic_order": "ferromagnetic"}, "notes_on_the_results": {"notes": ["The mean ε₁ first rises through zero at 1.68 eV, but with an ε₂ of 2.5 that is too damped to count as a plasmon. With such a loss a zero counts only if its width is under a fifth of its energy, and this one's width is 0.34 eV. The lowest zero that is sharp, or has little loss, is the plasmon at 11.11 eV.", "Up to 8 eV, the mean ε₂ of the transitions between bands has 5 peaks, of which the lowest in energy and the most prominent are 9.5 at 1.2 eV, 10 at 4.2 eV, 7.2 at 5.2 eV and 9.0 at 7.2 eV. It is already over 1 at 0.3 eV, the lowest energy that is looked at, so no onset is given. A clear window, in which it stays under 1 just above the plasmon, is looked for only where the plasmon lies under 5 eV.", "Between 0.5 and 5 eV, a small sphere of it in water absorbs with its most prominent peak at 1.54 eV, where its cross-section for each volume is 45 μm² per μm³ and ε is −2.5 + 3.4i. The sphere's plasmon needs ε₁ near −3.5 and a small ε₂.", "The remaining notes are on the crystal's structure and ground state.", "The crystal lies 146 meV per atom above another structure of this formula, one from Alexandria in space group R-3.", "The crystal comes out as a metal with its U, which suits insulators: a U favours moments, and an order of charges or orbitals that would open a gap can be missed."]}, "run_times": {"this_property": ["r²SCAN+U single point with independent-particle optics (5 atoms, 2,048 k-points, 52 bands, k·p interpolation between the k-points, spin-polarised): 34 s on 4 vCPUs (Intel Xeon)."]}}